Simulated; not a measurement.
{"formula": "SrNi2Al9", "space_group": "I4_1/amd", "property": "Bader charges", "method": {"name": "r²SCAN, with Bader's analysis of the density", "program": "our DFT code", "known_error": "In our tests on over 100 crystals, our DFT code's and VASP's mean charges of an element differed by 0.01 e in the median, and by about 0.3 e at most, in perchlorates, where our DFT code's match a calculation with all the electrons."}, "notes": ["Sites are numbered by element in the order of the structure's list, and are given only where an element's atoms differ by 0.05 e or more.", "A Bader charge is not an oxidation state: in a salt it's usually smaller, and in an alloy it also counts how the atoms share the space.", "Our own script averages the atoms' charges, and gives any maximum of the density on a bond between two like atoms of a non-metal or metalloid to those atoms.", "Electrons between the atoms, as in an electride, count as an atom's unless the density has a maximum there."], "caution": "The crystal's structure or ground state is in some doubt; see the notes after the results.", "values": {"mean_charges_e": {"Sr": 1.28, "Ni": -2.66, "Al": 0.45}, "charges_of_unlike_sites_e": {"Al1": 0.73, "Al2": 0.41}, "mean_basin_volumes_Å3": {"Sr": 18.2, "Ni": 23.6, "Al": 14.5}}, "structure": {"origin_choice": 2, "cell": {"a": 10.611, "c": 6.967}, "sites": [["Sr", "4a", 0, 0.75, 0.125], ["Ni", "8d", 0, 0, 0.5], ["Al", "4b", 0, 0.25, 0.375], ["Al", "32i", 0.1232, 0.0514, 0.1914]], "relaxed_in": "r²SCAN", "starting_structure": "a calculated one from the Alexandria database"}, "ground_state": {"method": "r²SCAN", "program": "our DFT code", "energy_above_hull_meV_per_atom": 44, "magnetic_order": "none"}, "notes_on_the_results": {"notes": ["The remaining notes are on the crystal's structure and ground state.", "The crystal lies 44 meV per atom above another structure of this formula, one from the Materials Project in space group P6/mmm."]}, "run_times": {"this_property": ["Our DFT code, r²SCAN single point with Bader charges (24 atoms, 256 k-points): 80 s on 16 vCPUs (Intel Xeon)."]}}